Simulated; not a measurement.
{"formula": "RbAgGa2Br8", "space_group": "P-3", "property": "band gap", "method": {"name": "HSE06, without phonons or spin–orbit coupling, but for the values that name the coupling", "program": "dft", "known_error": "In our tests on 80 compounds of Cu or Ag, HSE06 missed the measured gap by 0.35 eV on average, and was usually too narrow."}, "structure": {"cell": {"a": 6.679, "c": 9.625}, "sites": [["Rb", "1a", 0, 0, 0], ["Ag", "1b", 0, 0, 0.5], ["Ga", "2d", "1/3", "2/3", 0.2479], ["Br", "2d", "1/3", "2/3", 0.0054], ["Br", "6g", -0.0048, 0.3364, 0.3219]], "relaxed_in": "r²SCAN+rVV10", "starting_structure": "a calculated one from the Alexandria database"}, "values": {"band_gap_eV": 3.74, "gap_type": "indirect", "valence_top_at": "M", "conduction_bottom_at": "Γ", "least_direct_gap_eV": 3.82, "least_direct_gap_at": "Γ", "band_gap_with_spin_orbit_eV": 3.72}, "ground_state": {"method": "r²SCAN+rVV10", "program": "dft", "energy_above_hull_meV_per_atom": 0, "band_gap_eV": 2.89, "magnetic_order": "none"}, "notes_on_the_results": {"notes": ["The gap with spin–orbit coupling is HSE06's, less the 0.02 eV that the coupling takes from the gap in r²SCAN on this structure."]}, "run_times": {"this_property": ["HSE06 single point (12 atoms, 24 k-points): 14 s on 16 vCPUs (Intel Xeon).", "r²SCAN single point, 2 runs (12 atoms): 7 s (24 k-points) and 11 s (150 k-points) on 4 vCPUs (AMD EPYC).", "r²SCAN single point with band energies, 2 runs (12 atoms, 24 k-points): 5 s (bands at 10 k-points) and 10 s (bands at 31 k-points) on 4 vCPUs (AMD EPYC).", "r²SCAN+SOC single point with band energies (12 atoms, 24 k-points, with a search for the band edges over many further k-points): 16 s on 16 vCPUs (Intel Xeon).", "Together these used 10 vCPU-minutes.", "Of these, the runs added for a study of the band edges with spin–orbit coupling (methods run: r²SCAN, r²SCAN+SOC) used 6.5 vCPU-minutes.", "A calculation may also rest on runs that weren't added for it."]}}